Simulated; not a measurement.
{"kind": "a ferroelectric domain wall's energy and its barrier to moving", "material": "Hf₀.₅Zr₀.₅O₂ (ordered, in planes that alternate along c)", "phase": "the polar orthorhombic phase (Pca2₁), with its long axis a, its polar and spacer layers of oxygen stacked along b, and its polar axis c. Its non-polar parent is taken as the cubic fluorite", "condition": "on its own relaxed lattice", "wall": "180° wall on (100), with the tetragonal pattern reversed and the polar layers in register", "domains": "B is A under the operation (a,b,−c) about a cation's site of the cubic fluorite. The tetragonal pattern is the oxygen columns' alternating shift along a.", "route": "As the wall moves, the threefold oxygens pass through the cations' plane, into the next tetrahedron along c.", "method": "Plane-wave PAW DFT at 0 K, with no applied field and no zero-point energy, in our DFT code, whose builds are named with the runs below. The main method is r²SCAN+rVV10, on whose forces the structures were relaxed. The periodic cell has 120 sites and two walls, and is 53 Å long. Its first two vectors are the single domain's, and its third was free. The two domains were joined at a plane and relaxed, from 1 start. The learned potential PET-MAD then relaxed 15 shaken or shifted copies of one wall, and DFT tried 1 of the other forms that it found. The step is a climbing elastic band of 7 images, on which one wall moves by 2.63 Å to its next like place, everywhere at once. PET-MAD relaxed 4 starting paths, and DFT 1 of them, with steps that the potential proposed. For those starts and steps, a rough term for long-range electric fields was added to the potential. All that was done again in r²SCAN and PBEsol, each from its own relaxed crystal. The values in LDA and HSE06 are single points on the main method's structures, stretched to each one's own lattice, which tend to agree better than separate relaxations would. Our DFT code's energies are on a 4×4×1 k-mesh through Γ, where the relaxations had it shifted, at a cutoff of 540 eV (510 in HSE06). Its search for lower electronic states was on for each of those points, which were closed shells, without spin. A real wall moves far more easily, by small nuclei and with the help of heat.", "numerical_checks": "In a few early wurtzites and PbTiO₃, VASP's wall energies and barriers on the same structures lay within 3% of these. In 19 walls a search three times as wide changed no energy by over 0.1%, and lowered no barrier by over 3.4 mJ/m² (7%). In short cells of 17 wurtzites and PbTiO₃ the RPA's wall energies lay 3 to 14% over r²SCAN's, and its barriers within 9%. In AgI, CuI and CuBr its energies were 25 to 290% higher, and its barriers up to 41%. In nine fluorites its energies lay within 3%, but for the Pbca wall's, which were about 10 mJ/m² (35 to 71%) lower, and its barriers were up to 54% higher. In longer cells GaN's values moved by under 1%, and the energy and barrier of PbTiO₃'s 90° wall by 1.5 and 11%.", "series": ["Domain walls in Hf₀.₅Zr₀.₅O₂ (ordered, in planes that alternate along c), on its own relaxed lattice, changing the wall", "The 180° wall on (100), with the tetragonal pattern reversed and the polar layers in register, moving so that the threefold oxygens pass through the cations' plane, into the next tetrahedron along c, in bulk Hf₀.₅Zr₀.₅O₂ (ordered, in planes that alternate along c) that is strained across its polar axis, changing the biaxial strain", "The 180° wall on (100), with the tetragonal pattern reversed and the polar layers in register, moving so that the threefold oxygens pass through the cations' plane, into the next tetrahedron along c, in crystals of the fluorite family on their own lattices, changing the crystal"], "lab_check": "No measured wall energy, barrier or binding energy was found for HfO₂ or ZrO₂, so these values are unchecked. Of the first twelve 180° walls calculated in Hf₀.₅Zr₀.₅O₂, the main method's lowest is the one that is locally Pbca, which is the one that has been imaged (PMC8814215). That is a weak test, since earlier calculations agree. A preprint's line scans find more La at two of HfO₂'s walls than in the domains (arXiv:2603.15041), and our mark, set beforehand, was that La paired with a vacancy binds by over 0.05 eV at more than half of the walls. It does so at four of the six that were calculated, one of them by only 0.07 eV, and the other two give no binding, since the vacancy hops. That too is weak, as it tests only a sign, and our rule for telling a hop was settled after those runs.", "wall_energy_mJ_per_m2": {"r²SCAN+rVV10": 249.7, "r²SCAN": 272.9, "PBEsol": 246.4, "LDA": 244.3, "HSE06": 300.4}, "barrier_to_one_step_mJ_per_m2": {"r²SCAN+rVV10": 35.6, "r²SCAN": 33.4, "PBEsol": 37.0, "LDA": 44.8, "HSE06": 34.0}, "agreement": "The methods agree on the sign of the wall's energy, and span 19% of the largest value. The methods agree on the sign of the barrier, and span 25% of the largest value.", "frame": "The wall lies in the xy plane, with the domain A above it and B below, and a step moves it upwards, so that B grows. From the non-polar parent, A's cations are shifted against its anions towards +x, and B's towards −x, and at a 90° wall both towards +z as well. A row is a line of atoms along x.", "in_r²SCAN+rVV10": {"single_domain": {"lattice_Å": {"a": 5.251, "b": 5.039, "c": 5.063}, "change_of_polarisation_as_the_wall_passes_by_Berry_phases_µC_per_cm2": 134.4}, "expansion_across_the_wall_pm": -6, "offset_of_A's_cation_lattice_from_B's_along_x_and_y_pm": [-19, -2], "rows_across_the_wall": {"columns": "element, height above the wall (Å), shift along x (Å) from the middle of its four cations in the cubic parent", "rows": ["O -8.0 0.579", "O -8.0 0.002", "O -5.3 0.590", "O -5.3 -0.001", "O -2.7 0.647", "O -2.7 -0.015", "O -0.1 1.238", "O -0.1 -0.001", "O 2.6 -0.659", "O 2.6 0.017", "O 5.2 -0.592", "O 5.2 0.001", "O 7.8 -0.579", "O 7.8 -0.002"]}, "bonds_and_charges": {"about": "An ion's neighbours are the counter-ions within 1.27 times the mean of its three shortest bonds.", "in_a_domain": {"Hf": {"ions_by_number_of_neighbours": {"7": 2}, "shortest_mean_longest_bond_Å": [2.032, 2.144, 2.231], "least_and_most_Bader_charge": [2.73, 2.73]}, "Zr": {"ions_by_number_of_neighbours": {"7": 2}, "shortest_mean_longest_bond_Å": [2.032, 2.16, 2.248], "least_and_most_Bader_charge": [2.69, 2.69]}, "O": {"least_and_most_Bader_charge": [-1.36, -1.34]}}, "within_2.9_Å_of_the_wall": {"O": {"least_and_most_Bader_charge": [-1.37, -1.33]}, "Hf": {"ions_by_number_of_neighbours": {"7": 2}, "shortest_mean_longest_bond_Å": [2.014, 2.154, 2.305], "least_and_most_Bader_charge": [2.72, 2.72]}, "Zr": {"ions_by_number_of_neighbours": {"7": 2}, "shortest_mean_longest_bond_Å": [2.022, 2.172, 2.374], "least_and_most_Bader_charge": [2.68, 2.68]}}, "the_same_at_the_top_of_the_step": {"O": {"least_and_most_Bader_charge": [-1.36, -1.32]}, "Hf": {"ions_by_number_of_neighbours": {"6": 1, "7": 1}, "shortest_mean_longest_bond_Å": [2.022, 2.135, 2.257], "least_and_most_Bader_charge": [2.72, 2.73]}, "Zr": {"ions_by_number_of_neighbours": {"7": 2}, "shortest_mean_longest_bond_Å": [2.004, 2.171, 2.342], "least_and_most_Bader_charge": [2.68, 2.69]}}}, "step": {"wall's_area_in_the_cell_Å2": 25.5, "images'_energies_meV": [0, 13, 32, 33, 41, 57, 46, 16, 0], "share_of_the_step's_dipole_by_formal_charges": [0.0, 0.12, 0.24, 0.38, 0.53, 0.67, 0.78, 0.89, 1.0], "furthest_move": "O, by 0.75 Å", "order": "The cell's 2 moving rows go partly out of step.", "field_that_would_tilt_every_image_below_the_start_to_first_order_MV_per_cm": 2.4}}, "in_r²SCAN": {"lattice_Å": {"a": 5.266, "b": 5.051, "c": 5.078}, "change_of_polarisation_as_the_wall_passes_by_Berry_phases_µC_per_cm2": 137.3}, "in_PBEsol": {"lattice_Å": {"a": 5.242, "b": 5.034, "c": 5.056}, "change_of_polarisation_as_the_wall_passes_by_Berry_phases_µC_per_cm2": 134.1}, "beyond_DFT": {"about": "Single points in a shorter cell, of 60 atoms, on the main method's structures and lattice. The RPA is on r²SCAN's orbitals, at 570 eV with a screening cutoff of 400 eV, and its convergence wasn't tested. Our DFT code warned of nothing.", "wall_energy_and_barrier_mJ_per_m2": {"RPA": [267, 38], "r²SCAN": [266, 34]}}, "band_edges": {"about": "On the k-mesh, with the potentials lined up in the middles of the domains.", "r²SCAN+rVV10": {"gap_of_a_single_domain_eV": 4.508, "gap_of_the_cell_with_walls_eV": 4.343, "shifts_of_its_valence_and_conduction_edges_eV": [0.17, 0.01]}, "HSE06": {"gap_of_a_single_domain_eV": 5.621, "gap_of_the_cell_with_walls_eV": 5.459, "shifts_of_its_valence_and_conduction_edges_eV": [0.17, 0.01]}}, "structure_in_r²SCAN+rVV10": {"about": "The atoms within 5.5 Å of the plane where the domains were joined, in Å.", "cell": [[5.063, 0.0, 0.0], [0.0, 5.039, 0.0], [0.001, -0.034, 52.398]], "atoms": ["Hf 0.081 -0.092 -5.057", "Zr 2.607 2.611 -5.393", "O 1.321 3.554 -3.875", "O 3.869 3.603 -3.991", "O -0.499 0.866 -3.235", "O 1.952 0.857 -4.587", "Hf 0.102 2.633 -2.452", "Zr 2.590 -0.075 -2.780", "O 1.227 4.188 -1.307", "O 3.773 3.857 -1.318", "O 0.207 1.752 -0.587", "O 2.211 1.781 -2.073", "Hf -0.127 -0.089 0.158", "Zr 2.378 2.614 -0.166", "O 1.141 3.537 1.249", "O 3.686 3.587 1.368", "O 0.508 0.862 1.923", "O 2.966 0.816 0.563", "Hf -0.125 2.602 2.772", "Zr 2.396 -0.102 2.438", "O 1.134 3.971 3.844", "O 3.681 3.965 3.998", "O 0.552 1.604 4.520", "O 3.079 1.635 3.239", "Hf -0.116 -0.105 5.395", "Zr 2.410 2.591 5.060"]}, "run_times": ["r²SCAN+rVV10 relaxation of the unit cell in our DFT code, with starts or steps proposed by the learned potential PET-MAD, and its Berry phases (12 atoms): 55 s on 8 vCPUs (AMD EPYC).", "r²SCAN+rVV10 relaxations and elastic bands of a clean wall in our DFT code, with starts or steps proposed by the learned potential PET-MAD and a rough term for long-range fields, 2 runs (60 to 120 atoms): 763 to 2,516 s each on 16 vCPUs (AMD EPYC).", "r²SCAN+rVV10 single points in our DFT code, with a search for lower electronic states (120 atoms): 816 s on 16 vCPUs (AMD EPYC).", "LDA relaxation of the unit cell in our DFT code, with starts or steps proposed by the learned potential PET-MAD, and its Berry phases (12 atoms): 55 s on 8 vCPUs (AMD EPYC).", "LDA single points in our DFT code, with a search for lower electronic states (120 atoms): 244 s on 16 vCPUs (AMD EPYC).", "HSE06 relaxation of the unit cell in our DFT code, with starts or steps proposed by the learned potential PET-MAD (12 atoms): 60 s on 8 vCPUs (AMD EPYC).", "HSE06 single points in our DFT code, with a search for lower electronic states (120 atoms): 122 s on one H200.", "r²SCAN relaxation of the unit cell in our DFT code, with starts or steps proposed by the learned potential PET-MAD, and its Berry phases (12 atoms): 61 s on 8 vCPUs (AMD EPYC).", "r²SCAN relaxations and elastic bands of a clean wall in our DFT code, with starts or steps proposed by the learned potential PET-MAD and a rough term for long-range fields (120 atoms): 2,346 s on 16 vCPUs (AMD EPYC).", "r²SCAN single points in our DFT code, with a search for lower electronic states (120 atoms): 1,056 s on 16 vCPUs (AMD EPYC).", "PBEsol relaxation of the unit cell in our DFT code, with starts or steps proposed by the learned potential PET-MAD, and its Berry phases (12 atoms): 62 s on 8 vCPUs (AMD EPYC).", "PBEsol relaxations and elastic bands of a clean wall in our DFT code, with starts or steps proposed by the learned potential PET-MAD and a rough term for long-range fields (120 atoms): 1,866 s on 16 vCPUs (AMD EPYC).", "PBEsol single points in our DFT code, with a search for lower electronic states (120 atoms): 250 s on 16 vCPUs (AMD EPYC).", "single point with r²SCAN, then the RPA, in our DFT code, 3 runs (60 atoms): 97 to 102 s each on one H200."]}